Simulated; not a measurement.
{"formula": "C13H10BrN3O", "space_group": "P-1", "property": "band gap", "method": {"name": "HSE06, without phonons or spin–orbit coupling, but for the values that name the coupling", "program": "dft", "known_error": "In our tests on crystals of molecules or rare-gas atoms, HSE06's gap was 2 to 4.6 eV narrower than our G₀W₀'s and 3.8 narrower than one measured band gap, though 0.3 above one edge of absorption."}, "notes": ["Coordinates of k are in the reciprocal axes of the conventional cell."], "values": {"band_gap_eV": 4.12, "gap_type": "direct", "valence_top_at": "zone-boundary point k = (0, 0.5, 0)", "conduction_bottom_at": "zone-boundary point k = (0, 0.5, 0)", "least_direct_gap_eV": 4.12, "band_gap_with_spin_orbit_eV": 4.12}, "structure": {"cell": {"a": 4.003, "b": 10.297, "c": 14.474, "alpha": 107.14, "beta": 90.78, "gamma": 98.67}, "sites": [["C", "2i", 0.0242, 0.4197, 0.3417], ["C", "2i", 0.0518, 0.7809, 0.6106], ["C", "2i", 0.1046, 0.354, 0.4088], ["C", "2i", 0.1719, 0.3083, 0.0151], ["C", "2i", 0.1989, 0.6471, 0.7386], ["C", "2i", 0.2468, 0.3611, 0.9385], ["C", "2i", 0.2329, 0.1771, 0.01], ["C", "2i", 0.2583, 0.9985, 0.6157], ["C", "2i", 0.2726, 0.84, 0.694], ["C", "2i", 0.3927, 0.2849, 0.858], ["C", "2i", 0.3765, 0.1004, 0.9291], ["C", "2i", 0.3672, 0.9264, 0.2316], ["C", "2i", 0.4622, 0.1548, 0.8535], ["H", "2i", 0.0892, 0.1269, 0.4983], ["H", "2i", 0.0632, 0.3684, 0.0786], ["H", "2i", 0.1975, 0.463, 0.9421], ["H", "2i", 0.1717, 0.1358, 0.0696], ["H", "2i", 0.2623, 0.5932, 0.7888], ["H", "2i", 0.1935, 0.9834, 0.2074], ["H", "2i", 0.2779, 0.4049, 0.4715], ["H", "2i", 0.2257, 0.8581, 0.2676], ["H", "2i", 0.4563, 0.327, 0.7989], ["H", "2i", 0.4259, -0.0019, 0.9243], ["O", "2i", 0.317, 0.1078, 0.5957], ["N", "2i", 0.0468, 0.8799, 0.5646], ["N", "2i", 0.3492, 0.7786, 0.7574], ["N", "2i", 0.3963, 0.973, 0.6953], ["Br", "2i", 0.2323, 0.6043, 0.3593]], "relaxed_in": "r²SCAN+rVV10", "starting_structure": "a measured one from the Crystallography Open Database"}, "ground_state": {"method": "r²SCAN+rVV10", "program": "dft", "energy_above_hull_meV_per_atom": 238, "band_gap_eV": 3.34, "magnetic_order": "none"}, "notes_on_the_results": {"notes": ["The valence bands are as high at a point near k = (0.1, 0.17, 0.33), to within 0.01 eV.", "Spin–orbit coupling doesn't change the gap in r²SCAN on this structure, and so is taken not to change HSE06's.", "The remaining notes are on the crystal's structure and ground state.", "Its volume ends 7% smaller than in the measured structure from which it began. The calculation leaves out thermal and zero-point expansion."]}, "run_times": {"this_property": ["HSE06 single point with band energies (56 atoms, 12 k-points, bands at 6 k-points): 29 s on 32 vCPUs (AMD EPYC).", "r²SCAN single point, 2 runs (56 atoms): 9 s (24 k-points) and 27 s (96 k-points) on 16 vCPUs (AMD EPYC).", "r²SCAN single point with band energies, 2 runs (56 atoms, 24 k-points): 21 s (bands at 47 k-points) and 26 s (bands at 78 k-points) on 16 vCPUs (AMD EPYC).", "r²SCAN+SOC single point with band energies (56 atoms, 24 k-points, with a search for the band edges over many further k-points): 26 s on 16 vCPUs (AMD EPYC).", "Together these used 45 vCPU-minutes.", "Of these, the runs added for a study of the band edges with spin–orbit coupling (methods run: r²SCAN, r²SCAN+SOC) used 29 vCPU-minutes.", "A calculation may also rest on runs that weren't added for it."]}}